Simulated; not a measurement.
{"formula": "Tl2AsCl5", "space_group": "I4mm", "property": "spin–orbit splittings at the band edges", "method": {"name": "r²SCAN with spin–orbit coupling", "program": "dft", "known_error": "In our tests on 11 semiconductors with no atom heavier than tellurium, r²SCAN's split-off energies were typically 5% under the measured ones (in Carrier and Wei, arXiv:cond-mat/0403409), while its gaps are usually too narrow, and its spin splittings have had only one test against measurement (Sakano et al., arXiv:1205.3005)."}, "notes": ["The bands, and so the gap, were made self-consistent with spin–orbit coupling, with no atom moved.", "Coordinates of k are in the reciprocal axes of the conventional cell.", "The remaining notes are on the crystal's structure and ground state.", "Without spin–orbit coupling, the gap in r²SCAN+rVV10 of a halide of Tl or Pb is typically about 10% too narrow."], "values": {"r²SCAN_gap_without_the_coupling_eV": 3.34, "r²SCAN_gap_with_the_coupling_eV": 3.25, "valence_top_at": "zone-boundary point k = (0, 0, 1)", "conduction_bottom_at": "zone-boundary point k = (0, 0, 1)", "valence_spin_splitting_meV": 0, "valence_spin_splitting_coefficient_α_eV_Å": "under 0.05", "conduction_spin_splitting_meV": 1, "conduction_spin_splitting_coefficient_α_eV_Å": 0.1}, "structure": {"cell": {"a": 7.293, "c": 8.517}, "sites": [["Tl", "4b", 0, 0.5, 0], ["As", "2a", 0, 0, 0.2463], ["Cl", "2a", 0, 0, 0.5021], ["Cl", "8c", 0.2419, 0.2419, 0.2476]], "relaxed_in": "r²SCAN+rVV10", "starting_structure": "a calculated one from the Alexandria database"}, "ground_state": {"method": "r²SCAN+rVV10", "program": "dft", "energy_above_hull_meV_per_atom": 25, "magnetic_order": "none"}, "notes_on_the_results": {"notes": ["Without the coupling, neither edge is a threefold level that lies clear of the other bands, so no split-off energy is given.", "Spins at the valence edge: the band's two branches lie within 1 meV of each other. Near the zone-boundary point k = (0, 0, 1) they have no splitting that is linear in k, or one with a coefficient under 0.05 eV Å. The fit gives about 0.035, which is too small to be resolved here.", "Spins at the conduction edge: the band's two branches lie within 1 meV of each other. Near the zone-boundary point k = (0, 0, 1) they part by 2αk, with a linear coefficient α of 0.10 eV Å across [0 0 1] and next to nothing along it. The spins circle round the point at right angles to k, in Rashba's pattern. Their component along any one axis makes up at most 50% of their squared length, with each direction of k weighted by its splitting squared. Rashba's pattern makes up 100% of the spins' squared length, with the same weights."]}, "run_times": {"this_property": ["r²SCAN single point, 2 runs (8 atoms): 6 s (192 k-points) and 7 s (75 k-points) on 4 vCPUs.", "r²SCAN single point with band energies, 2 runs (8 atoms, 75 k-points): 5 s (bands at 8 k-points) and 13 s (bands at 35 k-points) on 4 vCPUs (AMD EPYC).", "r²SCAN+SOC single point with band energies (8 atoms, 75 k-points, with a search for the band edges over many further k-points): 32 s on 16 vCPUs (Intel Xeon).", "Together these used 11 vCPU-minutes."]}}